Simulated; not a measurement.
{"formula": "P", "space_group": "R-3m", "property": "relaxed structure and formation energy", "method": {"name": "r²SCAN+rVV10", "program": "dft", "known_error": "On layered crystals in our tests, it missed measured formation enthalpies by 0.08 eV per atom and volumes by 1.9% on average."}, "notes": ["DFT took every step of the relaxation. No distortion of lower symmetry was looked for, except any that an order of spins or orbitals brings, so the crystal may be unstable against one.", "The hull is built from a list of measured and predicted phases of these elements, in the same method. Most of those were relaxed by a learned potential and then loosely by DFT, which in a few left the potential's cell as it was.", "The states at the Fermi level are averaged over about 0.1 eV."], "caution": "Some of these results are doubtful; see the notes after them.", "structure": {"cell": {"a": 3.461, "c": 9.13}, "sites": [["P", "6c", 0, 0, 0.2292]], "relaxed_in": "r²SCAN+rVV10", "before_relaxation": {"source": "a calculated one from the Materials Project", "space_group": "R-3m", "cell": {"a": 3.451, "c": 9.389}, "sites": [["P", "6c", 0, 0, 0.2271]]}}, "values": {"formation_energy_eV_per_atom": 0.054, "energy_above_hull_meV_per_atom": 59, "cohesive_energy_eV_per_atom": 3.49, "band_gap_eV": 0.0, "states_at_fermi_level_per_eV_per_atom": 0.13, "unenhanced_sommerfeld_coefficient_mJ_per_K2_per_mol_of_atoms": 0.3, "density_g_per_cm3": 3.26, "volume_Å3_per_atom": 15.78, "magnetic_order": "none", "dimensions_of_bonding": 2, "is_polar": false, "nearest_neighbours_Å": {"P–P": 2.3}, "neighbours": {"P": "6 P (3 at 2.30 and 3 at 2.76 Å)"}}, "measured": ["The measured pressure of the first change of structure is about 11 GPa, to the simple cubic structure, at room temperature, by Raman scattering, on a compressed single crystal of black phosphorus (Gupta et al., arXiv:1612.06135, 2016).", "Measured on P (black phosphorus (orthorhombic), Cmce): band gap 0.33 eV (4.4 K, scanning tunneling spectroscopy).", "Measured on P (A17, Cmce): band gap 0.3 eV.", "Measured on P (black phosphorus (orthorhombic, layered), Cmce): band gap 0.26 eV (77 K, scanning tunnelling spectroscopy).", "Measured on P (phase not stated): cohesive energy 75.2 kcal/mol (298 K).", "Measured on P (phase not stated): cohesive energy 316 kJ/mol (atomisation enthalpy).", "Measured on P (P4 (white), I-43m): cohesive energy 314.64 kJ/mol (enthalpy of atomisation).", "Measured on P (white, I-43m): density 1.828 g/cm³ (293 K).", "Measured on P (yellow (white) phosphorus, I-43m): density 1.82 g/cm³ (293 K).", "Measured on P (white (cubic), I-43m): density 1.82 g/cm³.", "Measured on P (red): formation enthalpy -18.4 kJ/mol (298 K, relative to white P).", "Measured on P (red): formation enthalpy -18 kJ/mol (relative to white P).", "Measured on P (red): formation enthalpy -18 kJ/mol (298 K, relative to white phosphorus).", "Measured on P (Cmce): volume 19.03 Å³/atom (293 K, diffraction)."], "notes_on_the_results": {"notes": ["The strongest bonds, judged by their lengths, form layers, and the shortest contact between those is P–P at 2.76 Å.", "Started from a learned potential's guess instead, DFT relaxes the crystal into another form, which isn't clearly lower.", "The formation energy is relative to black P (measured enthalpies start from red P or else from white P, which lies higher).", "The crystal lies 59 meV per atom above another structure of this formula, in space group P2/c. That structure has a formation energy of −0.005 eV per atom and 22.1 Å³ per atom, and is listed with 84 atoms in its primitive cell. On its own mesh of k-points, that structure's gap is 1.6 eV in r²SCAN+rVV10. The Materials Project or the COD lists a sample in that space group.", "No moments survive from a start with parallel spins.", "Its electrons could fill whole bands, but these overlap the next by at least 1.14 eV."]}, "run_times": {"relaxation_and_ground_state": ["r²SCAN+rVV10 single point, 2 runs (2 atoms, spin-polarised): 10 s (196 k-points) and 12 s (320 k-points) on 4 vCPUs (Intel Xeon).", "r²SCAN+rVV10 relaxation, 5 runs (2 atoms): from 5 s (864 k-points, 2 steps) to 21 s (15×15×15 k-mesh, 6 steps) on 4 vCPUs, summing to 65 s.", "r²SCAN+rVV10 relaxation (2 atoms, 19×19×19 k-mesh, 6 steps): 7 s on 16 vCPUs (AMD EPYC).", "r²SCAN+rVV10 single point with band energies (2 atoms, 11×11×11 k-mesh, bands at 686 k-points): 5 s on 4 vCPUs (AMD EPYC).", "Together these used 8.0 vCPU-minutes."]}}